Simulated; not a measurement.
{"formula": "HfGeO4", "space_group": "I4_1/a", "property": "band gap", "method": {"name": "HSE06, without phonons or spin–orbit coupling, but for the values that name the coupling", "program": "our DFT code"}, "notes": ["HSE06's band edges were sought on its k-mesh, at points where the ground state's bands lie at or near their edges, and where its own levels pointed to a narrower gap. So a place that symmetry doesn't fix is usually taken from those bands, and is only rough.", "The change that spin–orbit coupling makes to the gap is from HSE06 made self-consistent with it.", "Coordinates of k are in the reciprocal axes of the conventional cell."], "values": {"band_gap_eV": 6.21, "gap_type": "indirect", "valence_top_at": "Γ", "conduction_bottom_at": "near k = (0.58, 0.15, 0.01)", "least_direct_gap_eV": 6.36, "least_direct_gap_at": "Γ", "band_gap_with_spin_orbit_eV": 6.2, "least_direct_gap_with_spin_orbit_eV": 6.35}, "structure": {"origin_choice": 2, "cell": {"a": 4.854, "c": 10.52}, "sites": [["Hf", "4a", 0, 0.25, 0.125], ["Ge", "4b", 0, 0.25, 0.625], ["O", "16f", 0.1725, 0.0182, 0.2933]], "relaxed_in": "r²SCAN", "starting_structure": "a measured one from the Crystallography Open Database"}, "ground_state": {"method": "r²SCAN", "program": "our DFT code", "energy_above_hull_meV_per_atom": 0, "band_gap_eV": 5.0, "band_gap_with_spin_orbit_eV": 4.99, "magnetic_order": "none"}, "notes_on_the_results": {"notes": ["The remaining notes are on the crystal's structure and ground state.", "An estimate puts this formula's other structure higher. It rests on a stored DFT result in VASP's r²SCAN+D4, shifted by a fit to the scale of our DFT code's r²SCAN. Only the shift depends on a structure that a learned potential relaxed."], "on_the_method": {"known_error": "In our tests on 19 crystals other than halides to which it gave over 6 eV, HSE06 missed the measured gap, mostly an edge of absorption, by 0.65 eV on average, and was usually too narrow."}}, "run_times": {"this_property": ["Our DFT code, HSE06 single point with band energies, 2 runs (12 atoms): 19 s (32 k-points, bands at 1 k-point) and 30 s (4×4×4 k-mesh, bands at 2 k-points) on 16 vCPUs (AMD EPYC).", "Our DFT code, HSE06+SOC single point with band energies (12 atoms, 32 k-points, bands at 1 k-point): 2.4 min on 16 vCPUs (AMD EPYC).", "Together these used 51 vCPU-minutes."]}}